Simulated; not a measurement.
{"formula": "LiNpTiS4", "space_group": "Imma", "property": "magnetic ground state among collinear orders", "method": {"name": "r²SCAN", "program": "dft", "known_error": "On compounds of Ce, Yb and the actinides in our tests, it told rightly whether a magnet has a net moment or is an antiferromagnet in 29 of 41, and gave moments to 30 of 43 that have no magnetic order."}, "notes": ["The moments are spins alone, and a site's is that within a sphere whose radius is about 0.4 of its atom's shortest bond.", "A label such as S1 counts that element's sites, in the structure's order.", "The values with spin–orbit coupling rest on a further run, with no atom moved and the spins started along c. All the others leave it out. A small change in an actinide's spin doesn't show that the coupling matters little.", "The polarisation is averaged over about 0.1 eV.", "A partly filled 5f shell has several states in r²SCAN, and a calculation can end in one that is up to 0.1 eV per atom above the lowest, with another gap and another ranking of the magnetic orders.", "The moments on neptunium are the spins alone, without the orbital moment, which opposes the spin and is usually as large or larger. The real moments on neptunium, and their order, may be quite different, or they may vanish.", "Without a U, r²SCAN can turn an insulating sulfide or selenide with moments into a metal, as r²SCAN did GaV₄S₈ in our tests, though most such metals had no gap in HSE06 either.", "r²SCAN can give a metal moments that are too large, or that the real one lacks, and can choose the wrong order."], "caution": "Some of these results are doubtful; see the notes after them.", "structure": {"cell": {"a": 7.211, "b": 8.009, "c": 10.732}, "sites": [["Li", "4e", 0, 0.25, 0.6328], ["Np", "4a", 0, 0, 0], ["Ti", "4c", 0.25, 0.25, 0.25], ["S", "8h", 0, 0.0358, 0.2537], ["S", "8i", 0.2538, 0.25, 0.0207]], "relaxed_in": "r²SCAN", "starting_structure": "a calculated one from the Alexandria database"}, "values": {"magnetic_order": "ferromagnetic", "kind_of_order_is_decided_in_this_method": true, "net_moment_μB_per_formula_unit": 4.0, "magnetisation_T": 0.3, "site_moments_μB": {"Np": 3.34, "Ti": 0.36, "S1": -0.03, "S2": -0.05}, "spin_polarisation_at_fermi_level_percent": 100, "whole_band_gap_of_the_insulating_spin_eV": 1.59, "with_spin_orbit": {"sizes_of_spin_moments_μB": {"Np": 3.17, "Ti": 0.4}, "net_spin_moment_μB_per_formula_unit": 3.87}, "without_it_on_the_same_k_points": {"sizes_of_spin_moments_μB": {"Np": 3.35, "Ti": 0.35}, "net_spin_moment_μB_per_formula_unit": 4.0}, "list_of_orders": [{"order": "parallel spins", "energy_meV_per_magnetic_atom": 0}, {"order": "spins opposed in none of the Ti–Ti pairs at 3.61 Å, half of the Np–Ti pairs at 3.80 Å, none of the Np–Np pairs at 4.00 Å and all at 6.46 Å (0.2 μB on Ti)", "energy_meV_per_magnetic_atom": 10.2}, {"order": "spins opposed in none of the Np–Np pairs at 4.00 Å and all at 6.46 Å (no moment on Ti)", "energy_meV_per_magnetic_atom": 14.2}]}, "ground_state": {"method": "r²SCAN", "program": "dft", "energy_above_hull_meV_per_atom": 52}, "notes_on_the_results": {"notes": ["By their coarse meshes of k-points, the list's energies can be several meV off.", "This is the lowest state found from 12 collinear starts. The list's distances and energies, per Np or Ti atom, are from rougher runs with fewer k-points, on the structure relaxed from parallel spins. With the full k-points, and relaxed only where that promised a gain, the best other state lies 10.6 meV per Np or Ti atom higher. The list leaves out further states, from +19.2 up.", "It is a half-metal, with its gap in the minority spin. r²SCAN puts the filled 5f levels of neptunium too high and the empty ones too low, which can close a gap, and then makes its magnetic order and spin polarisation unreliable.", "Spin–orbit coupling takes the ground state's density of states at the Fermi level from 0.26 to 0.34 per eV per atom."]}}